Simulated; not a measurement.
{"material": "Ir(111) on ZnWO₄(010) (wolframite structure)", "family": "metal films on oxides and halides", "design": {"metal": "Ir(111)", "substrate": "ZnWO4(010)"}, "interface": "Ir(111) on ZnWO₄(010) (wolframite structure)", "metal_structure": "fcc", "model": "A clean film on a clean face, at 0 K. It is strained to a common cell with at least six of its atoms to a layer, and never to a smaller one or a multiple of that, even where the two lattices match, so it usually meets the face at many different sites. The work of adhesion is the work to part them, or twice the metal's surface energy if that is less. The contact angle follows from it by the Young–Dupré equation.", "method": "r²SCAN+rVV10 with PAW at 450 eV, in the DFT code. The learned potential PET-MAD searched for the face's reconstruction and the film's placing, and DFT relaxed the lowest that it found, with the ceramic's lower half held and the film's outer layers rigid. There is no dipole correction. Each material's crystal and surface energy, and an insulator's band edges, were calculated once beforehand, and aren't among this design's timed runs.", "check_against_measurements": {"summary": "The work of adhesion was compared with published wetting, mostly read at second hand (Harding 1970, Ogino 1973, Li 1992, Gladkikh 2015, and others). Nearly all is of liquid drops, whose works were divided by 0.78, the median ratio of the liquids' measured tensions to the calculated surface energies. On 46 pairs, changes were 0.73 J/m² off, against 0.84 for predicting none, but changes of substrate alone were no better than predicting none, and Fe, Co and Ni on silica came out about 1 J/m² too low. So the least change is supported only for a change of metal. A single contact angle, fitted to all pairs, does better, at 0.60. Pairs that reacted in the laboratory were left out, though some are allowed here, such as Ti on MgO. The angle was not scored, and the height and the barrier are unchecked. Three pairs that were found later, on Y₂O₃ and BaTiO₃, were missed by 0.4 to 0.6 J/m², and leave those figures nearly as they are. Only 16 of the listed crystals were compared, so the rest are unchecked, as are films of Sb, Bi and compounds.", "properties": {"work of adhesion": {"bar": "missed, with an error in a change of 0.73 J/m² where at most 0.45 was allowed, and 73% of signs right where 80% were needed", "least_change_taken_as_resolved": "0.8 J/m²"}}, "failed": {"a work of adhesion's change between two substrates": "an error in a change of 0.68 J/m², against a bar of 0.45 and 0.60 for predicting no change"}}, "known_limit": "The work to part is the strained film's, while the metal's surface energy is the unstrained one. The contact angle, the cap on the work of adhesion and any interface energy therefore mix the two, and may be biased where the strain changes the film's area by over 5%, as it does in this cell. The size of that bias wasn't calculated.", "warnings": ["A barrier below about 1 eV may be no barrier at all, since r²SCAN's Fermi level stops near its own conduction edge, which lies up to 0.8 eV below HSE06's.", "There is no Hubbard U, and no spin unless the metal is a magnet, so electrons that pass to the oxide's cations are poorly described."], "work_of_adhesion_J_per_m2": 1.04, "work_to_part_J_per_m2": 1.04, "work_to_part_before_sides_relax_J_per_m2": 1.45, "work_to_part_by_PET_MAD_J_per_m2": 0.62, "given_back_as_sides_relax_J_per_m2": {"film": 0.06, "ceramic": 0.36}, "contact_angle_degrees": 130, "metal_surface_energy_J_per_m2": 2.91, "ceramic_surface_energy_mean_of_both_faces_J_per_m2": 0.68, "first_layer_above_highest_ceramic_atom_angstrom": 2.07, "first_layer_to_nearest_ceramic_atom": {"Ir–O": {"least_angstrom": 2.15, "mean_angstrom": 2.56, "film_atoms": 10, "film_atoms_near_the_least": 5, "near_means_within_angstrom": 0.35}, "Ir–Zn": {"least_angstrom": 2.72, "mean_angstrom": 3.02, "film_atoms": 10, "film_atoms_near_the_least": 5, "near_means_within_angstrom": 0.35}, "Ir–W": {"least_angstrom": 3.55, "mean_angstrom": 3.8, "film_atoms": 10, "film_atoms_near_the_least": 6, "near_means_within_angstrom": 0.35}}, "in_the_top_angstrom_of_a_cell_of_the_bare_face": "2 O and 1 Zn", "area_angstrom2": 68.5, "film_principal_strains": [0.0449, 0.0293], "angle_as_laid_between_film_shortest_in_plane_bond_and_face_shortest_repeat_degrees": 0.0, "k_mesh": [5, 2, 1], "electron_barrier_with_HSE06_edges_eV": 0.92, "ceramic_HSE06_gap_on_its_mesh_eV": 4.42, "barrier_range_over_the_middle_atoms_eV": 0.2, "barrier_definition": "The bulk's HSE06 conduction edge, lined up on the electrostatic potential at the slab's middle atoms, less the slab's r²SCAN+rVV10 Fermi level. The range is the span of those atoms' line-ups. That span is between single sites of a thin, relaxed slab, and isn't the mean's error. In 173 test designs the innermost atoms alone moved the mean by at most about 0.25 eV.", "bulk_HSE06_and_r2SCAN_edges_seconds_on_16_CPUs": 89, "crystals": ["ZnWO₄ is indexed in P2/c, with a = 4.657 Å, b = 5.696 Å, c = 4.901 Å, β = 90.5°, as DFT relaxed it. It started from the Crystallography Open Database's entry 1520641, which PET-MAD relaxed first."], "structure_relaxed_by_PET_MAD": {"cell_angstrom": [[-4.901, 0.0, 0.0], [0.114, -13.971, 0.0], [0.0, 0.0, 29.759]], "elements": ["O", "O", "O", "O", "O", "O", "Zn", "Zn", "Zn", "W", "W", "W", "O", "O", "O", "O", "O", "O", "O", "O", "O", "O", "O", "O", "W", "W", "W", "Zn", "Zn", "Zn", "O", "O", "O", "O", "O", "O", "O", "O", "O", "O", "O", "O", "Zn", "Zn", "Zn", "W", "W", "W", "O", "O", "O", "O", "O", "O", "O", "O", "O", "O", "O", "O", "W", "W", "W", "Zn", "Zn", "Zn", "O", "O", "O", "O", "O", "O", "Ir", "Ir", "Ir", "Ir", "Ir", "Ir", "Ir", "Ir", "Ir", "Ir", "Ir", "Ir", "Ir", "Ir", "Ir", "Ir", "Ir", "Ir", "Ir", "Ir", "Ir", "Ir", "Ir", "Ir", "Ir", "Ir", "Ir", "Ir", "Ir", "Ir", "Ir", "Ir", "Ir", "Ir", "Ir", "Ir", "Ir", "Ir", "Ir", "Ir"], "positions_angstrom": [[-2.04, -8.113, 5.503], [-2.078, -3.456, 5.503], [-2.002, -12.769, 5.503], [-0.279, -5.847, 5.5], [-0.317, -1.19, 5.5], [-0.241, -10.504, 5.5], [-3.591, -9.308, 6.032], [-3.629, -4.651, 6.032], [-3.553, -13.964, 6.032], [-1.161, -6.977, 6.558], [-1.199, -2.32, 6.558], [-1.123, -11.633, 6.558], [-4.554, -8.014, 7.081], [-4.592, -3.357, 7.081], [-4.516, -12.67, 7.081], [-2.671, -5.949, 7.081], [-2.709, -1.292, 7.081], [-2.633, -10.606, 7.081], [-0.248, -5.97, 8.253], [-0.286, -1.313, 8.253], [-0.21, -10.627, 8.253], [-2.083, -7.998, 8.256], [-2.121, -3.341, 8.256], [-2.045, -12.655, 8.256], [-3.616, -6.988, 8.725], [-3.654, -2.331, 8.725], [-3.578, -11.645, 8.725], [-1.186, -4.659, 9.477], [-1.225, -0.002, 9.477], [-1.148, -9.316, 9.477], [-2.878, -5.79, 9.826], [-2.916, -1.134, 9.826], [-2.84, -10.447, 9.826], [-4.36, -8.18, 9.826], [-4.398, -3.523, 9.826], [-4.322, -12.837, 9.826], [-1.904, -8.184, 11.292], [-1.925, -3.54, 11.223], [-1.892, -12.798, 11.218], [-0.415, -5.825, 11.244], [-0.482, -1.117, 11.221], [-0.401, -10.437, 11.294], [-3.599, -9.314, 11.521], [-3.625, -4.673, 11.483], [-3.679, -0.007, 11.478], [-1.142, -6.987, 12.374], [-1.181, -2.346, 12.311], [-1.167, -11.648, 12.355], [-4.503, -8.009, 12.845], [-4.515, -3.316, 12.729], [-4.522, -12.675, 12.791], [-2.69, -5.954, 12.814], [-2.745, -1.311, 12.755], [-2.708, -10.627, 12.85], [-0.232, -5.904, 13.979], [-0.281, -1.284, 13.976], [-0.227, -10.598, 14.084], [-2.084, -8.054, 14.071], [-2.049, -3.324, 13.989], [-2.079, -12.74, 13.941], [-3.588, -6.943, 14.41], [-3.619, -2.287, 14.367], [-3.627, -11.7, 14.4], [-1.158, -4.601, 15.246], [-1.246, -0.026, 15.153], [-1.152, -9.323, 15.398], [-2.723, -5.86, 15.593], [-2.874, -1.143, 15.569], [-2.729, -10.81, 15.691], [-4.479, -7.895, 15.664], [-4.371, -3.511, 15.415], [-4.466, -12.831, 15.562], [-7.295, -11.51, 17.731], [-4.896, -10.172, 17.803], [-7.273, -14.439, 17.68], [-4.772, -12.967, 17.686], [-7.177, -17.181, 17.813], [-4.842, -15.778, 17.817], [-7.242, -19.937, 17.719], [-4.776, -18.525, 17.764], [-7.129, -22.747, 17.797], [-4.704, -21.4, 17.738], [-4.006, -11.596, 19.905], [-6.471, -10.186, 19.933], [-4.01, -14.343, 19.893], [-6.47, -12.978, 19.791], [-3.944, -17.153, 19.948], [-6.43, -15.75, 19.932], [-3.952, -19.976, 19.875], [-6.398, -18.583, 19.901], [-3.912, -22.756, 19.939], [-6.356, -21.321, 19.873], [-5.636, -11.573, 22.046], [-3.197, -10.176, 22.046], [-5.613, -14.367, 22.046], [-3.174, -12.97, 22.046], [-5.591, -17.161, 22.046], [-3.151, -15.764, 22.046], [-5.568, -19.955, 22.046], [-3.128, -18.558, 22.046], [-5.545, -22.749, 22.046], [-3.106, -21.352, 22.046], [-7.27, -11.573, 24.259], [-4.831, -10.176, 24.259], [-7.247, -14.367, 24.259], [-4.808, -12.97, 24.259], [-7.224, -17.161, 24.259], [-4.785, -15.764, 24.259], [-7.201, -19.955, 24.259], [-4.762, -18.558, 24.259], [-7.179, -22.749, 24.259], [-4.739, -21.352, 24.259]]}, "structure_relaxed_by_DFT": {"cell_angstrom": [[-4.901, 0.0, 0.0], [0.114, -13.971, 0.0], [0.0, 0.0, 29.759]], "elements": ["O", "O", "O", "O", "O", "O", "Zn", "Zn", "Zn", "W", "W", "W", "O", "O", "O", "O", "O", "O", "O", "O", "O", "O", "O", "O", "W", "W", "W", "Zn", "Zn", "Zn", "O", "O", "O", "O", "O", "O", "O", "O", "O", "O", "O", "O", "Zn", "Zn", "Zn", "W", "W", "W", "O", "O", "O", "O", "O", "O", "O", "O", "O", "O", "O", "O", "W", "W", "W", "Zn", "Zn", "Zn", "O", "O", "O", "O", "O", "O", "Ir", "Ir", "Ir", "Ir", "Ir", "Ir", "Ir", "Ir", "Ir", "Ir", "Ir", "Ir", "Ir", "Ir", "Ir", "Ir", "Ir", "Ir", "Ir", "Ir", "Ir", "Ir", "Ir", "Ir", "Ir", "Ir", "Ir", "Ir", "Ir", "Ir", "Ir", "Ir", "Ir", "Ir", "Ir", "Ir", "Ir", "Ir", "Ir", "Ir"], "positions_angstrom": [[-2.04, -8.113, 5.503], [-2.078, -3.456, 5.503], [-2.002, -12.769, 5.503], [-0.279, -5.847, 5.5], [-0.317, -1.19, 5.5], [-0.241, -10.504, 5.5], [-3.591, -9.308, 6.032], [-3.629, -4.651, 6.032], [-3.553, -13.964, 6.032], [-1.161, -6.977, 6.558], [-1.199, -2.32, 6.558], [-1.123, -11.633, 6.558], [-4.554, -8.014, 7.081], [-4.592, -3.357, 7.081], [-4.516, -12.67, 7.081], [-2.671, -5.949, 7.081], [-2.709, -1.292, 7.081], [-2.633, -10.606, 7.081], [-0.248, -5.97, 8.253], [-0.286, -1.313, 8.253], [-0.21, -10.627, 8.253], [-2.083, -7.998, 8.256], [-2.121, -3.341, 8.256], [-2.045, -12.655, 8.256], [-3.616, -6.988, 8.725], [-3.654, -2.331, 8.725], [-3.578, -11.645, 8.725], [-1.186, -4.659, 9.477], [-1.225, -0.002, 9.477], [-1.148, -9.316, 9.477], [-2.878, -5.79, 9.826], [-2.916, -1.134, 9.826], [-2.84, -10.447, 9.826], [-4.36, -8.18, 9.826], [-4.398, -3.523, 9.826], [-4.322, -12.837, 9.826], [-1.908, -8.18, 11.253], [-1.931, -3.533, 11.198], [-1.89, -12.803, 11.192], [-0.415, -5.822, 11.21], [-0.47, -1.123, 11.189], [-0.395, -10.444, 11.254], [-3.598, -9.315, 11.558], [-3.628, -4.673, 11.519], [-3.676, -0.005, 11.514], [-1.148, -6.985, 12.354], [-1.179, -2.341, 12.298], [-1.157, -11.65, 12.34], [-4.51, -8.01, 12.806], [-4.519, -3.319, 12.712], [-4.518, -12.684, 12.754], [-2.688, -5.951, 12.778], [-2.732, -1.308, 12.731], [-2.697, -10.632, 12.816], [-0.243, -5.907, 13.946], [-0.283, -1.285, 13.94], [-0.228, -10.609, 14.027], [-2.078, -8.049, 14.019], [-2.05, -3.323, 13.957], [-2.059, -12.74, 13.922], [-3.595, -6.954, 14.385], [-3.619, -2.29, 14.35], [-3.618, -11.706, 14.374], [-1.168, -4.601, 15.251], [-1.234, -0.037, 15.182], [-1.154, -9.333, 15.376], [-2.742, -5.864, 15.552], [-2.897, -1.128, 15.539], [-2.744, -10.791, 15.642], [-4.469, -7.921, 15.617], [-4.35, -3.513, 15.401], [-4.448, -12.838, 15.528], [-7.314, -11.487, 17.703], [-4.924, -10.184, 17.754], [-7.31, -14.478, 17.642], [-4.742, -12.96, 17.652], [-7.15, -17.204, 17.76], [-4.877, -15.761, 17.757], [-7.269, -19.926, 17.682], [-4.793, -18.546, 17.718], [-7.122, -22.733, 17.754], [-4.696, -21.394, 17.702], [-4.039, -11.595, 19.843], [-6.481, -10.18, 19.871], [-4.01, -14.352, 19.834], [-6.471, -12.98, 19.758], [-3.958, -17.152, 19.876], [-6.453, -15.74, 19.867], [-3.968, -19.974, 19.828], [-6.383, -18.582, 19.85], [-3.908, -22.756, 19.867], [-6.38, -21.328, 19.829], [-5.643, -11.57, 21.974], [-3.204, -10.173, 21.974], [-5.62, -14.364, 21.974], [-3.181, -12.967, 21.974], [-5.597, -17.158, 21.974], [-3.158, -15.761, 21.974], [-5.574, -19.952, 21.974], [-3.135, -18.555, 21.974], [-5.551, -22.746, 21.974], [-3.112, -21.349, 21.974], [-7.276, -11.57, 24.188], [-4.837, -10.173, 24.188], [-7.254, -14.364, 24.188], [-4.814, -12.967, 24.188], [-7.231, -17.158, 24.188], [-4.792, -15.761, 24.188], [-7.208, -19.952, 24.188], [-4.769, -18.555, 24.188], [-7.185, -22.746, 24.188], [-4.746, -21.349, 24.188]]}, "run_times": ["search of a film's placings with PET-MAD (112 atoms): 93 s on 16 vCPUs (AMD EPYC).", "r²SCAN+rVV10 relaxation of a slab, 5 runs (40 to 112 atoms): 42 to 581 s each on 16 vCPUs (AMD EPYC, Intel Xeon).", "r²SCAN+rVV10 levels of a slab (112 atoms): 138 s on 16 vCPUs (AMD EPYC)."]}